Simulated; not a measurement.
{"formula": "Ag3Ga3Sn", "space_group": "P6_3/mmc", "property": "Mössbauer parameters", "of": {"nucleus": "119Sn"}, "method": {"name": "r²SCAN", "program": "dft", "known_error": "In our tests its isomer shifts missed 27 measured ones by 0.12 mm/s on average, and its splittings were typically a quarter off, and too large for tin(II)."}, "notes": ["The parameters are for atoms at rest. Velocities are for the γ ray of 23.87 keV. The splitting has the sign of eQVzz, for the excited level's tabulated quadrupole moment Q of −132 mb (Stone, IAEA, INDC(NDS)-0833, 2021).", "The isomer shift is against CaSnO₃ or SnO₂, from the density at the nucleus by a straight line that is fitted to the measured shifts of 27 sites. How well it ranks similar crystals hasn't been tested.", "Spin–orbit coupling is left out, which can move the gradients at and beside Sn. In our tests it moved some heavy elements' by next to nothing, and Bi's in Bi₂Se₃ by over half.", "The remaining notes are on the crystal's structure and ground state.", "r²SCAN puts grey tin, the reference for Sn, about 0.1 eV per atom too far below white tin, the metal (against the real difference in Mehl et al., arXiv:2010.07168). So a metal's formation energy can be about 0.1 eV too high for each Sn atom, as our fit to measured intermetallics also finds, with a wide scatter. That changes its energy above the hull only where elemental Sn is a competing phase."], "values": {"sites": {"Sn": {"isomer_shift_mm_per_s": 2.38, "quadrupole_splitting_mm_per_s": 0.31, "Vzz_1e21_V_per_m2": -3.7, "asymmetry": 0, "Vzz_axis": "along c"}}}, "structure": {"cell": {"a": 8.121, "c": 4.828}, "sites": [["Ag", "6h", 0.5469, 0.0938, 0.25], ["Ga", "6h", 0.8876, 0.7752, 0.25], ["Sn", "2c", "1/3", "2/3", 0.25]], "relaxed_in": "r²SCAN", "starting_structure": "a calculated one from the Alexandria database"}, "ground_state": {"method": "r²SCAN", "program": "dft", "energy_above_hull_meV_per_atom": 120, "magnetic_order": "none"}, "notes_on_the_results": {"notes": ["At Sn, a coarser mesh of k-points changes the quadrupole splitting by 0.02 mm/s.", "By Löwdin's projections, Sn's valence shell holds 1.69 s and 2.81 p electrons, of which the p orbital along the axis of Vzz holds 1.00 electrons, and the two across it 0.90 each on average. These counts move charge from anions to cations, so they compare only between sites with like neighbours, and to about 0.03 electron. In our tests an imbalance of under 0.2 electron followed the gradient poorly. In a few test crystals an s electron was worth about +3.6 mm/s of shift, and a p electron −0.4."]}, "run_times": {"this_property": ["r²SCAN single point with electric field gradients (14 atoms, 832 k-points): 19 s on 16 vCPUs (Intel Xeon).", "r²SCAN single point with electric field gradients (14 atoms, 360 k-points): 29 s on 4 vCPUs (Intel Xeon).", "r²SCAN single point (14 atoms, 396 k-points): 68 s on 4 vCPUs (Intel Xeon).", "Together these used 12 vCPU-minutes."]}}